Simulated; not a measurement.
{"material": "amorphous In₃₈Zn₃₀Sn₂₃Hf₉ oxide", "family": "amorphous oxide semiconductors", "design": {"base": "In", "second": "Zn", "second_percent": 30, "third": "Sn", "third_percent": 23, "fourth": "Hf", "fourth_percent": 9}, "nominal_atomic_percent": {"Hf": 3.59, "In": 15.14, "O": 60.16, "Sn": 9.16, "Zn": 11.95}, "method": "One cell of this glass, which learned potentials quenched from the melt and DFT then relaxed. One cell's values scatter about the glass's. Springs kept the hot anions from pairing. So fast a quench leaves more disorder than a real glass has, and the composition may really crystallise or unmix. VASP then calculated the cells in r²SCAN+rVV10 at one k-point, without spin. A cell counts as relaxed if no force is over 0.15 eV/Å. A learned potential proposes how the ions follow a strain or a field, and directions in which it slides are pinned. That can leave one cell's modulus a fifth too high. The moduli are Voigt's averages, an upper bound. Neighbours are counted within 1.32 times the cation's usual distance to its three nearest anions, and their means are over the cations. The mean bond length averages each kind of bond's median. The formation energy is from the elements' crystals and molecules, whose runs had their own cutoff and k-meshes, with no correction. The electrons' responses are plain r²SCAN's. The spectrum is of independent electrons on a finer mesh, with the empty bands raised by HSE06's shift. Tauc's line is fitted where α is 30,000 to 200,000 per cm, and no gap is given where it ends well below the cells' lowest transitions. The index is at 633 nm, from ε∞ in a finite field, with that spectrum's dispersion.", "check_against_measurements": {"summary": "Against measurements on dense films and bulk glasses of oxides and oxynitrides, this method's mean error, and its root-mean-square error in a change, were: density 1% low and 5% (45 cases); Young's modulus 18% low and 21% (29 cases); index 1% high and 3% (34 cases); dielectric constant κ 3% low and 37% (76 cases); Tauc gap 13% low and 23% (31 cases, and 1 with no value). Over amorphous materials of all sorts, they were 1% high and 2% for 50 bond lengths, and 1% high and 13% for 53 coordination numbers. No formation energy or thermal conductivity was compared.", "properties": {"density": {"bar": "met", "least_change_taken_as_resolved": "12%"}, "Young's modulus": {"bar": "missed, with an error in a change of 21% (23% among films), against a bar of 11% and 64% for predicting no change", "least_change_taken_as_resolved": "26%"}, "refractive index": {"bar": "missed, with an error in a change of 4.1% among films, against a bar of 3.5% and 19% for predicting no change", "least_change_taken_as_resolved": "7%"}, "dielectric constant κ": {"bar": "missed, with an error in a change of 37% (45% among films), against a bar of 15% and 90% for predicting no change", "least_change_taken_as_resolved": "57%"}, "mean bond length": {"bar": "missed, with an error in a change of 2.7% among films, against a bar of 2% and 22% for predicting no change", "least_change_taken_as_resolved": "4%"}, "mean coordination number": {"bar": "missed, with an error in a change of 13% (15% among films), against a bar of 10% and 69% for predicting no change", "least_change_taken_as_resolved": "17%"}}}, "atoms_in_the_cell": {"Hf": 3, "In": 16, "O": 60, "Sn": 9, "Zn": 12}, "density_g_per_cm3": 6.545, "youngs_modulus_gpa": 83.873, "mean_coordination": 5.15, "mean_bond_length_angstrom": 2.079, "formation_energy_ev_per_atom": -1.865, "bulk_modulus_gpa": 82.223, "shear_modulus_gpa": 31.531, "failures": [], "structure_from_the_learned_potential": {"cubic_cell_side_angstrom": 10.985, "positions_angstrom": {"Hf": [[4.189, 3.18, 10.732], [4.313, 1.151, 4.515], [10.872, 6.85, 4.107]], "In": [[7.528, 5.449, 3.438], [8.34, 8.512, 1.995], [5.292, 10.939, 1.631], [6.455, 0.583, 6.817], [2.506, 9.246, 2.718], [2.326, 5.194, 8.0], [10.532, 0.479, 3.444], [5.31, 5.173, 5.634], [0.177, 7.925, 7.572], [8.771, 3.88, 9.71], [5.883, 5.726, 8.634], [2.108, 10.337, 10.073], [3.772, 2.521, 7.698], [0.167, 7.868, 0.462], [9.944, 1.654, 0.672], [3.697, 8.506, 7.771]], "O": [[6.569, 10.64, 0.149], [2.035, 3.395, 6.817], [4.217, 8.352, 3.543], [6.053, 7.792, 8.539], [9.152, 9.816, 3.669], [3.852, 6.105, 1.893], [7.761, 2.562, 0.053], [1.102, 1.021, 0.014], [2.913, 6.976, 8.995], [7.749, 2.046, 8.004], [5.115, 2.072, 6.18], [9.409, 3.39, 5.388], [1.615, 7.747, 3.761], [5.296, 10.494, 5.382], [1.133, 6.236, 6.66], [7.444, 5.358, 9.954], [3.812, 1.296, 0.597], [6.154, 6.711, 4.369], [2.628, 0.776, 5.414], [1.37, 6.189, 0.15], [2.543, 3.59, 9.485], [9.157, 0.618, 10.049], [10.535, 8.251, 5.538], [9.307, 8.798, 0.221], [3.401, 5.155, 4.58], [5.467, 3.698, 1.306], [7.439, 8.798, 5.966], [0.294, 2.301, 2.457], [9.039, 6.047, 4.777], [1.788, 9.337, 7.131], [3.913, 9.782, 9.314], [7.116, 6.701, 1.771], [1.18, 10.811, 2.438], [4.403, 7.598, 6.109], [2.176, 8.694, 0.705], [4.894, 8.14, 0.394], [10.739, 0.26, 5.52], [8.834, 1.149, 2.369], [6.612, 9.403, 2.913], [7.026, 5.163, 6.878], [4.627, 5.296, 10.376], [2.446, 0.955, 8.415], [9.756, 3.866, 7.9], [10.132, 7.323, 2.342], [3.272, 2.56, 3.418], [9.325, 6.74, 7.811], [5.289, 2.268, 9.342], [5.828, 4.136, 3.871], [2.624, 3.588, 1.216], [4.39, 4.728, 7.491], [10.643, 3.372, 10.584], [9.412, 9.436, 7.724], [3.696, 10.956, 2.88], [0.529, 4.94, 3.926], [6.636, 10.546, 8.546], [0.486, 8.962, 9.553], [6.072, 1.319, 3.107], [8.556, 3.999, 2.442], [10.933, 1.302, 7.874], [8.214, 0.614, 5.659]], "Sn": [[4.069, 4.321, 2.783], [9.002, 5.192, 6.578], [9.398, 2.021, 6.833], [3.327, 6.905, 0.027], [2.179, 1.573, 1.848], [1.38, 0.274, 6.807], [7.165, 1.065, 9.782], [9.219, 9.719, 5.72], [5.781, 8.623, 4.835]], "Zn": [[7.825, 8.068, 7.808], [7.578, 0.161, 3.562], [10.13, 3.658, 3.484], [6.372, 5.364, 0.548], [5.715, 9.225, 9.916], [1.008, 2.232, 9.299], [1.702, 4.293, 5.227], [1.084, 4.364, 0.383], [7.175, 2.672, 2.093], [3.114, 7.078, 4.695], [9.692, 9.878, 9.602], [5.331, 7.479, 2.187]]}}, "structure_relaxed_by_dft": {"cubic_cell_side_angstrom": 10.958, "positions_angstrom": {"Hf": [[4.168, 3.166, 10.713], [4.324, 1.152, 4.492], [10.815, 6.832, 4.044]], "In": [[7.493, 5.407, 3.424], [8.297, 8.49, 1.94], [5.258, 10.84, 1.618], [6.446, 0.563, 6.791], [2.49, 9.206, 2.74], [2.343, 5.194, 8.028], [10.489, 0.464, 3.424], [5.296, 5.11, 5.635], [0.205, 7.908, 7.543], [8.773, 3.953, 9.718], [5.859, 5.73, 8.626], [2.147, 10.368, 10.084], [3.762, 2.505, 7.664], [0.163, 7.874, 0.418], [9.916, 1.687, 0.663], [3.721, 8.528, 7.76]], "O": [[6.594, 10.633, 0.167], [2.0, 3.389, 6.849], [4.187, 8.304, 3.577], [6.049, 7.788, 8.534], [9.125, 9.755, 3.63], [3.828, 6.097, 1.891], [7.736, 2.597, 0.032], [1.076, 1.046, 0.014], [2.958, 6.985, 8.973], [7.683, 2.033, 7.945], [5.118, 2.086, 6.147], [9.382, 3.386, 5.364], [1.595, 7.724, 3.786], [5.265, 10.449, 5.387], [1.187, 6.216, 6.645], [7.432, 5.408, 9.951], [3.772, 1.25, 0.58], [6.153, 6.661, 4.392], [2.629, 0.792, 5.401], [1.363, 6.197, 0.092], [2.503, 3.6, 9.506], [9.149, 0.665, 9.995], [10.487, 8.18, 5.522], [9.259, 8.781, 0.16], [3.386, 5.13, 4.588], [5.44, 3.669, 1.31], [7.419, 8.774, 5.959], [0.286, 2.288, 2.469], [9.006, 6.023, 4.749], [1.817, 9.293, 7.05], [3.936, 9.794, 9.308], [7.087, 6.68, 1.776], [1.156, 10.759, 2.409], [4.411, 7.551, 6.135], [2.17, 8.685, 0.713], [4.873, 8.181, 0.438], [10.74, 0.193, 5.473], [8.797, 1.132, 2.338], [6.572, 9.354, 2.904], [7.013, 5.134, 6.883], [4.608, 5.279, 10.359], [2.434, 0.95, 8.389], [9.712, 3.848, 7.885], [10.097, 7.307, 2.269], [3.256, 2.54, 3.413], [9.334, 6.716, 7.809], [5.256, 2.239, 9.325], [5.8, 4.087, 3.864], [2.622, 3.571, 1.232], [4.382, 4.692, 7.495], [10.621, 3.394, 10.55], [9.41, 9.413, 7.687], [3.672, 10.912, 2.889], [0.528, 4.937, 3.913], [6.657, 10.506, 8.526], [0.531, 8.986, 9.506], [6.04, 1.282, 3.087], [8.532, 3.975, 2.413], [10.894, 1.288, 7.821], [8.207, 0.605, 5.623]], "Sn": [[4.031, 4.312, 2.785], [8.982, 5.192, 6.561], [9.35, 2.026, 6.817], [3.324, 6.922, 0.035], [2.162, 1.557, 1.859], [1.38, 0.26, 6.775], [7.154, 1.081, 9.75], [9.202, 9.673, 5.684], [5.76, 8.572, 4.843]], "Zn": [[7.824, 8.075, 7.82], [7.556, 0.143, 3.548], [10.113, 3.647, 3.459], [6.353, 5.33, 0.567], [5.745, 9.22, 9.907], [0.979, 2.235, 9.245], [1.663, 4.341, 5.283], [1.139, 4.361, 0.309], [7.148, 2.636, 2.08], [3.068, 7.055, 4.768], [9.71, 9.906, 9.548], [5.311, 7.457, 2.211]]}}, "run_times": ["melt and quench on the learned potential PET-MAD-S 1.6 (with VASP's single points, to correct its pressure), 6 runs (98 to 103 atoms): 3,139 to 9,326 s each on 16 vCPUs (AMD EPYC, Intel Xeon).", "r²SCAN+rVV10 relaxation in VASP, 6 runs (98 to 103 atoms): 1,068 to 4,147 s each on 16 vCPUs (AMD EPYC, Intel Xeon).", "r²SCAN response to a field in VASP, 4 runs (98 to 103 atoms): 2,018 to 4,466 s each on 16 vCPUs (AMD EPYC, Intel Xeon).", "r²SCAN+rVV10 force constants in VASP, 4 runs (98 to 103 atoms): 1,684 to 4,078 s each on 16 vCPUs (AMD EPYC).", "r²SCAN+rVV10 elastic constants in VASP, 6 runs (98 to 103 atoms): 2,635 to 12,335 s each on 16 vCPUs (AMD EPYC, Intel Xeon).", "HSE06 levels in VASP, 4 runs (98 to 103 atoms): 382 to 662 s each on 16 vCPUs (AMD EPYC).", "r²SCAN optical spectrum in VASP, 4 runs (98 to 103 atoms): 1,835 to 2,242 s each on 16 vCPUs (AMD EPYC)."]}